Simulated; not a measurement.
{"series": "CFO* → CF* + O*, on the clean faces of conductors", "what_changes": "the face", "about": "These values are gathered from the members' own records, and the series may have further members that aren't given here. A pair of members is compared in the methods that have both. The methods disagree on it if two put it in opposite orders, each by more than any stated margin, and it's otherwise too close to tell if one is within that margin. Signs are counted likewise. A percentage is null where the mean size is within the margin. Agreement between methods doesn't show that they're right.", "quantities": [{"quantity": "the reaction's energy, in eV", "methods_and_checks": ["Plane-wave PAW DFT. rev-vdW-DF2 made the structures and vibrations, from starts that learned potentials proposed, and r²SCAN+rVV10, optB88-vdW and RPBE are single points on those structures. optB88-vdW is close kin to rev-vdW-DF2, so their agreement shows little, and RPBE has no dispersion, so it binds large fragments too weakly. A star marks what is adsorbed. Each fragment is alone in its cell on a clean face, where a film that grows is crowded and rough. Energies are electronic, with no zero-point energy unless they say so. Against 9 binding energies of H, O and small molecules on Ru, Rh and Ir, derived from measurements, the mean absolute error was 0.33 eV (29% of the mean size) in rev-vdW-DF2, 0.49 (43%) in r²SCAN+rVV10, 0.33 (29%) in optB88-vdW and 0.29 (25%) in RPBE. In rev-vdW-DF2, all of them were too strong. RPBE's error is mostly that of NH₃ and two alkanes, which it binds too weakly or not at all. In rev-vdW-DF2, 7 differences between them of over 0.2 eV (0.61 on average) were 25% off, and 100% had the right sign. So rev-vdW-DF2 missed our pass mark (0.2 eV and 25%, with differences under 50% off and 85% right in sign). Trends between faces are barely tested. No measured case had a halogen, a precursor or a large ligand, or was on Mo or a compound."], "members": [{"member": "Co(0001)", "rev-vdW-DF2": -0.6, "r²SCAN+rVV10": -0.31, "optB88-vdW": -0.57, "RPBE": -0.32}, {"member": "Cu(111)", "rev-vdW-DF2": 1.31, "r²SCAN+rVV10": 1.16, "optB88-vdW": 1.34, "RPBE": 1.53}, {"member": "Ir(100)", "rev-vdW-DF2": -0.04, "r²SCAN+rVV10": -0.07, "optB88-vdW": 0.03, "RPBE": 0.12}, {"member": "Ir(111)", "rev-vdW-DF2": 0.0, "r²SCAN+rVV10": 0.01, "optB88-vdW": 0.07, "RPBE": 0.18}, {"member": "Ir(211)", "rev-vdW-DF2": -0.08, "r²SCAN+rVV10": -0.09, "optB88-vdW": -0.03, "RPBE": 0.06}, {"member": "Mo(110)", "rev-vdW-DF2": -1.55, "r²SCAN+rVV10": -1.6, "optB88-vdW": -1.59, "RPBE": -1.55}, {"member": "Pt(111)", "rev-vdW-DF2": 0.44, "r²SCAN+rVV10": 0.21, "optB88-vdW": 0.56, "RPBE": 0.84}, {"member": "Rh(100)", "rev-vdW-DF2": -0.08, "r²SCAN+rVV10": -0.13, "optB88-vdW": -0.03, "RPBE": 0.02}, {"member": "Rh(111)", "rev-vdW-DF2": -0.27, "r²SCAN+rVV10": -0.32, "optB88-vdW": -0.21, "RPBE": -0.08}, {"member": "Rh(211)", "rev-vdW-DF2": -0.09, "r²SCAN+rVV10": -0.1, "optB88-vdW": -0.04, "RPBE": 0.05}, {"member": "Ru(0001)", "rev-vdW-DF2": -0.97, "r²SCAN+rVV10": -1.05, "optB88-vdW": -0.92, "RPBE": -0.73}, {"member": "W(110)", "rev-vdW-DF2": -1.73, "r²SCAN+rVV10": -1.89, "optB88-vdW": -1.74, "RPBE": -1.72}], "agreement": {"margin": 0.05, "all methods but RPBE": {"on_each_member's_sign": {"agree": 7, "disagree": 0, "too_close_to_tell": 5}, "on_each_pair's_order": {"agree": 58, "disagree": 0, "too_close_to_tell": 8}}, "all methods": {"on_each_member's_sign": {"agree": 7, "disagree": 2, "too_close_to_tell": 3}, "on_each_pair's_order": {"agree": 58, "disagree": 0, "too_close_to_tell": 8}}, "r²SCAN+rVV10 against rev-vdW-DF2": {"on_each_member's_sign": {"agree": 10, "disagree": 0, "too_close_to_tell": 2}, "on_each_pair's_order": {"agree": 58, "disagree": 0, "too_close_to_tell": 8}, "mean_difference": -0.0433, "mean_absolute_difference_as_percent_of_the_mean_size": 15.6, "mean_absolute_difference_in_changes_between_members_as_percent_of_their_mean_size": 14.0}, "optB88-vdW against rev-vdW-DF2": {"on_each_member's_sign": {"agree": 7, "disagree": 0, "too_close_to_tell": 5}, "on_each_pair's_order": {"agree": 59, "disagree": 0, "too_close_to_tell": 7}, "mean_difference": 0.0442, "mean_absolute_difference_as_percent_of_the_mean_size": 8.8, "mean_absolute_difference_in_changes_between_members_as_percent_of_their_mean_size": 4.7}, "RPBE against rev-vdW-DF2": {"on_each_member's_sign": {"agree": 7, "disagree": 1, "too_close_to_tell": 4}, "on_each_pair's_order": {"agree": 59, "disagree": 0, "too_close_to_tell": 7}, "mean_difference": 0.172, "mean_absolute_difference_as_percent_of_the_mean_size": 28.8, "mean_absolute_difference_in_changes_between_members_as_percent_of_their_mean_size": 13.6}}}, {"quantity": "the barrier, as the rise from the reactants to the highest of them, the top and the products, in eV", "methods_and_checks": ["Plane-wave PAW DFT. rev-vdW-DF2 made the structures and vibrations, from starts that learned potentials proposed, and r²SCAN+rVV10, optB88-vdW and RPBE are single points on those structures. optB88-vdW is close kin to rev-vdW-DF2, so their agreement shows little, and RPBE has no dispersion, so it binds large fragments too weakly. A star marks what is adsorbed. Each fragment is alone in its cell on a clean face, where a film that grows is crowded and rough. Energies are electronic, with no zero-point energy unless they say so. Against 15 barriers of small molecules on Ru, Rh, Ir and NiAl, derived from measurements (three are those of functionals that match molecular beams, one of them RPBE), the mean absolute error was 0.41 eV (46% of the mean size) in rev-vdW-DF2, 0.50 (55%) in r²SCAN+rVV10, 0.35 (39%) in optB88-vdW and 0.16 (18%) in RPBE. On average rev-vdW-DF2 put the 7 from the gas 0.56 eV (77%) too low, the 5 splittings on the surface 0.29 eV (31%) too low and the 3 recombinations 0.28 eV (22%) too high. In rev-vdW-DF2, 29 differences between them of over 0.2 eV (0.87 on average) were 58% off, and 86% had the right sign. So rev-vdW-DF2 missed our pass mark (0.2 eV and 25%, with differences under 50% off and 85% right in sign). RPBE met it. Trends between faces are barely tested. No measured case had a halogen, a precursor or a large ligand, or was on Mo or a silicide."], "members": [{"member": "Co(0001)", "rev-vdW-DF2": 0.9, "r²SCAN+rVV10": 0.87, "optB88-vdW": 0.96, "RPBE": 1.16}, {"member": "Cu(111)", "rev-vdW-DF2": 2.15, "r²SCAN+rVV10": 2.08, "optB88-vdW": 2.18, "RPBE": 2.41}, {"member": "Ir(100)", "rev-vdW-DF2": 0.75, "r²SCAN+rVV10": 0.78, "optB88-vdW": 0.78, "RPBE": 0.94}, {"member": "Ir(111)", "rev-vdW-DF2": 1.78, "r²SCAN+rVV10": 1.88, "optB88-vdW": 1.83, "RPBE": 1.92}, {"member": "Ir(211)", "rev-vdW-DF2": 1.58, "r²SCAN+rVV10": 1.54, "optB88-vdW": 1.65, "RPBE": 1.97}, {"member": "Mo(110)", "rev-vdW-DF2": 0.33, "r²SCAN+rVV10": 0.39, "optB88-vdW": 0.3, "RPBE": 0.35}, {"member": "Pt(111)", "rev-vdW-DF2": 2.26, "r²SCAN+rVV10": 2.23, "optB88-vdW": 2.37, "RPBE": 2.63}, {"member": "Rh(100)", "rev-vdW-DF2": 1.06, "r²SCAN+rVV10": 1.14, "optB88-vdW": 1.05, "RPBE": 1.09}, {"member": "Rh(111)", "rev-vdW-DF2": 1.51, "r²SCAN+rVV10": 1.56, "optB88-vdW": 1.57, "RPBE": 1.7}, {"member": "Rh(211)", "rev-vdW-DF2": 1.22, "r²SCAN+rVV10": 1.17, "optB88-vdW": 1.28, "RPBE": 1.64}, {"member": "Ru(0001)", "rev-vdW-DF2": 1.15, "r²SCAN+rVV10": 1.23, "optB88-vdW": 1.19, "RPBE": 1.3}, {"member": "W(110)", "rev-vdW-DF2": 0.24, "r²SCAN+rVV10": 0.25, "optB88-vdW": 0.23, "RPBE": 0.26}], "agreement": {"margin": 0.05, "all methods but RPBE": {"on_each_member's_sign": {"agree": 12, "disagree": 0}, "on_each_pair's_order": {"agree": 63, "disagree": 1, "too_close_to_tell": 2}}, "all methods": {"on_each_member's_sign": {"agree": 12, "disagree": 0}, "on_each_pair's_order": {"agree": 61, "disagree": 2, "too_close_to_tell": 3}}, "r²SCAN+rVV10 against rev-vdW-DF2": {"on_each_member's_sign": {"agree": 12, "disagree": 0}, "on_each_pair's_order": {"agree": 63, "disagree": 1, "too_close_to_tell": 2}, "mean_difference": 0.0158, "mean_absolute_difference_as_percent_of_the_mean_size": 4.2, "mean_absolute_difference_in_changes_between_members_as_percent_of_their_mean_size": 9.1}, "optB88-vdW against rev-vdW-DF2": {"on_each_member's_sign": {"agree": 12, "disagree": 0}, "on_each_pair's_order": {"agree": 66, "disagree": 0}, "mean_difference": 0.0383, "mean_absolute_difference_as_percent_of_the_mean_size": 3.8, "mean_absolute_difference_in_changes_between_members_as_percent_of_their_mean_size": 5.9}, "RPBE against rev-vdW-DF2": {"on_each_member's_sign": {"agree": 12, "disagree": 0}, "on_each_pair's_order": {"agree": 64, "disagree": 1, "too_close_to_tell": 1}, "mean_difference": 0.203, "mean_absolute_difference_as_percent_of_the_mean_size": 16.3, "mean_absolute_difference_in_changes_between_members_as_percent_of_their_mean_size": 21.8}}}]}